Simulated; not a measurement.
{"formula": "Al17O21N3", "space_group": "P1", "property": "relaxed structure and formation energy", "method": {"name": "r²SCAN", "program": "dft", "known_error": "On oxides and halides in our tests, it missed measured formation enthalpies by 0.07 eV per atom and volumes by 1% on average. Its competing phases and elements may have used any of our builds. Put on one zero, their energies agreed within 0.13 meV per atom in nine of ten, but about one magnetic run in fifty ended in another state."}, "notes": ["A learned potential took the relaxation's first steps, and DFT finished it. No distortion of lower symmetry was looked for, except any that an order of spins or orbitals brings, so the crystal may be unstable against one.", "The hull is built from a list of measured and predicted phases of these elements, in the same method. Most of those were relaxed by a learned potential and then loosely by DFT, which in a few left the potential's cell as it was.", "A label such as Al1 counts that element's sites, in the structure's order.", "The formation energy is relative to fcc Al, O₂ molecules and N₂ molecules.", "Our list of phases has no other structure of this formula, so none was compared.", "The relaxed crystal is itself among the listed phases, one from the Materials Project.", "The gap in r²SCAN is typically 20 to 30% too narrow, by our tests."], "values": {"formation_energy_eV_per_atom": -3.01, "energy_above_hull_meV_per_atom": 52, "cohesive_energy_eV_per_atom": 6.31, "band_gap_eV": 4.98, "gap_is_direct": false, "least_direct_gap_eV": 4.99, "density_g_per_cm3": 3.7, "volume_Å3_per_atom": 9.15, "magnetic_order": "none", "dimensions_of_bonding": 3, "is_polar": true, "nearest_neighbours_Å": {"Al–O": 1.74, "Al–N": 1.8}, "neighbours": {"Al1, Al8, Al12, Al15 and Al16": "1 N at 1.85 to 1.92 Å and 5 O at 1.85 to 2.11 Å", "Al2, Al5, Al7 and Al13": "6 O at 1.82 to 2.01 Å [AlO₆ octahedron, uneven bonds, angles 81 to 102°]", "Al3, Al9 and Al17": "4 O at 1.74 to 1.84 Å [AlO₄ tetrahedron, angles 106 to 114°]", "Al4 and Al10": "2 N at 1.89 to 1.90 Å and 4 O at 1.91 to 2.00 Å [AlN₂O₄ octahedron, angles 84 to 96°]", "Al6 and Al11": "1 N at 1.80 to 1.81 Å and 3 O at 1.78 to 1.85 Å [AlNO₃, with angles of 104 to 114°]", "Al14": "1 N at 1.82 Å and 3 O (2 at 1.84 and 1 at 1.86 Å) [AlNO₃ tetrahedron, angles 106 to 113°]", "O1, O2, O3, O5, O6, O7, O8, O10, O13, O15, O16, O17, O19 and O21": "4 Al at 1.81 to 2.03 Å", "O4, O9, O11, O12, O14 and O18": "3 Al at 1.74 to 1.88 Å", "O20": "4 Al (1 at 1.83, 2 at 1.91 and 1 at 2.11 Å)", "N1, N2 and N3": "4 Al at 1.80 to 1.92 Å"}, "shortest_distances_of_other_pairs_Å": {"Al–Al": 2.73}, "lowest_mixture_of_other_formulas": [{"formula": "Al2O3", "space_group": "R-3c", "share_of_atoms": 0.854, "formation_energy_eV_per_atom": -3.308, "structure_is_from": "the Materials Project"}, {"formula": "AlN", "space_group": "P6_3mc", "share_of_atoms": 0.146, "formation_energy_eV_per_atom": -1.631, "structure_is_from": "the Materials Project"}], "energy_above_that_mixture_meV_per_atom": 52}, "structure": {"cell": {"a": 5.656, "b": 7.923, "c": 9.643, "alpha": 66.24, "beta": 73, "gamma": 89.6}, "sites": [["Al", "1a", 0, 0, 0], ["Al", "1a", 0.0035, 0.9971, 0.5058], ["Al", "1a", 0.0824, 0.7012, 0.8335], ["Al", "1a", 0.1705, 0.1707, 0.6706], ["Al", "1a", 0.1809, 0.6571, 0.1637], ["Al", "1a", 0.2632, 0.6252, 0.5082], ["Al", "1a", 0.3358, 0.3366, 0.8489], ["Al", "1a", 0.3517, 0.3309, 0.3306], ["Al", "1a", 0.419, 0.0327, 0.1677], ["Al", "1a", 0.5026, 0.9963, 0.5072], ["Al", "1a", 0.5951, 0.9652, 0.8413], ["Al", "1a", 0.6521, 0.6619, 0.6833], ["Al", "1a", 0.6692, 0.6589, 0.1627], ["Al", "1a", 0.744, 0.3687, 0.505], ["Al", "1a", 0.8243, 0.3295, 0.8465], ["Al", "1a", 0.8287, 0.8228, 0.3447], ["Al", "1a", 0.9233, 0.294, 0.1779], ["O", "1a", 0.0096, 0.2475, 0.0021], ["O", "1a", 0.0145, 0.2391, 0.5029], ["O", "1a", 0.1456, 0.904, 0.1723], ["O", "1a", 0.1682, 0.4164, 0.1891], ["O", "1a", 0.1678, 0.4046, 0.6833], ["O", "1a", 0.1694, 0.9242, 0.6612], ["O", "1a", 0.3206, 0.089, 0.843], ["O", "1a", 0.3272, 0.0814, 0.3427], ["O", "1a", 0.338, 0.5754, 0.8327], ["O", "1a", 0.3429, 0.5828, 0.3256], ["O", "1a", 0.4944, 0.7577, 0.0202], ["O", "1a", 0.504, 0.2407, 0.9958], ["O", "1a", 0.6619, 0.4175, 0.6837], ["O", "1a", 0.6679, 0.4205, 0.1813], ["O", "1a", 0.6804, 0.9111, 0.6662], ["O", "1a", 0.6897, 0.9046, 0.1726], ["O", "1a", 0.8415, 0.0676, 0.3468], ["O", "1a", 0.8399, 0.5764, 0.8219], ["O", "1a", 0.8477, 0.5951, 0.326], ["O", "1a", 0.9982, 0.7589, 0.5003], ["O", "1a", 1.0001, 0.7455, 0.0138], ["N", "1a", 0.4823, 0.2355, 0.5063], ["N", "1a", 0.5239, 0.7585, 0.506], ["N", "1a", 0.8615, 0.0944, 0.8359]], "relaxed_in": "r²SCAN", "before_relaxation": {"source": "a calculated one from the Materials Project", "space_group": "P1", "cell": {"a": 5.707, "b": 7.998, "c": 9.73, "alpha": 66.23, "beta": 73.02, "gamma": 89.59}, "sites": [["Al", "1a", 0, 0, 0], ["Al", "1a", 0.0024, 0.997, 0.5063], ["Al", "1a", 0.0827, 0.7004, 0.833], ["Al", "1a", 0.1704, 0.1704, 0.6709], ["Al", "1a", 0.1799, 0.6567, 0.164], ["Al", "1a", 0.2638, 0.626, 0.5088], ["Al", "1a", 0.3366, 0.3367, 0.8485], ["Al", "1a", 0.3505, 0.3305, 0.3312], ["Al", "1a", 0.4184, 0.0335, 0.1669], ["Al", "1a", 0.5016, 0.9962, 0.5074], ["Al", "1a", 0.5957, 0.965, 0.8422], ["Al", "1a", 0.6529, 0.6623, 0.6825], ["Al", "1a", 0.6684, 0.6585, 0.1629], ["Al", "1a", 0.7426, 0.3684, 0.5042], ["Al", "1a", 0.8252, 0.3294, 0.8459], ["Al", "1a", 0.8283, 0.8236, 0.3445], ["Al", "1a", 0.9223, 0.2937, 0.1784], ["O", "1a", 0.0103, 0.2485, 0.0018], ["O", "1a", 0.0128, 0.2387, 0.5033], ["O", "1a", 0.1446, 0.9046, 0.1718], ["O", "1a", 0.1665, 0.4161, 0.1903], ["O", "1a", 0.1692, 0.4042, 0.6829], ["O", "1a", 0.1687, 0.9239, 0.6616], ["O", "1a", 0.3209, 0.0882, 0.8437], ["O", "1a", 0.3265, 0.0817, 0.3422], ["O", "1a", 0.3388, 0.5754, 0.8311], ["O", "1a", 0.3417, 0.5831, 0.3262], ["O", "1a", 0.4937, 0.7569, 0.0205], ["O", "1a", 0.5048, 0.2414, 0.9952], ["O", "1a", 0.6631, 0.4174, 0.6825], ["O", "1a", 0.6669, 0.4199, 0.1824], ["O", "1a", 0.6803, 0.9108, 0.6671], ["O", "1a", 0.6893, 0.9057, 0.1718], ["O", "1a", 0.8411, 0.0676, 0.3468], ["O", "1a", 0.841, 0.5759, 0.8207], ["O", "1a", 0.846, 0.5958, 0.3259], ["O", "1a", 0.9989, 0.7595, 0.4999], ["O", "1a", 0.9997, 0.7443, 0.0136], ["N", "1a", 0.4806, 0.2347, 0.5067], ["N", "1a", 0.5245, 0.7595, 0.5056], ["N", "1a", 0.8627, 0.0947, 0.836]]}}, "notes_on_the_results": {"notes": ["Through its 3 to 6 O and 0 to 2 N, each Al shares edges with 0 to 6 Al, and corners with 6 to 12 Al (Al–N/O–Al 118 to 131°).", "No moments survive from a start with parallel spins.", "The band gap is indirect, from a point near k = (0.06, 0.33, −0.21) to Γ. The least direct gap lies at Γ. Here k is in the reciprocal axes of the conventional cell."]}, "run_times": {"relaxation_and_ground_state": ["The learned potential PET-MAD, first guess at the structure, which DFT may not use (41 atoms): 23 s on 4 vCPUs (AMD EPYC).", "r²SCAN single point, 2 runs (41 atoms): 3 s (36 k-points, spin-polarised) and 4 s (112 k-points) on one H100 GPU.", "r²SCAN relaxation (41 atoms, 36 k-points, 4 steps): 4 s on one H100 GPU.", "r²SCAN single point with band energies (41 atoms, 36 k-points, bands at 140 k-points): 4 s on one H100 GPU.", "r²SCAN single point with band energies, 2 runs (41 atoms, 36 k-points): 29 s (bands at 15 k-points) and 82 s (bands at 38 k-points) on 4 vCPUs.", "Together these used 8.9 vCPU-minutes and 15 s of an H100."]}}